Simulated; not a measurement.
{"formula": "Cd5OS4", "space_group": "I-4m2", "property": "Pockels effect", "method": {"name": "r²SCAN perturbation theory for χ⁽²⁾, the Raman tensors, the Born charges and the vibrations at Γ, in a clamped cell at 0 K and at low optical frequency", "program": "The DFT code, with our own scripts for combining those by Veithen, Gonze and Ghosez's formula", "known_error": "In our tests on three crystals whose gaps in r²SCAN are under 1.5 eV, CdSe's r was 0.9 times the measured one, GaAs's 1.4 times, and CuCl's had the wrong sign."}, "notes": ["r is in Voigt's notation, with x, y and z along a, b and c. Symmetry gives the entries that aren't listed, and all change sign in the inverted crystal.", "Each largest value is over all polarisations of the light and directions of the field. The field's sense, which isn't given, is the one that makes r positive, and its parts' signs follow that.", "A field E changes the refractive index n by −n³rE/2.", "The remaining notes are on the crystal's structure and ground state.", "The gap of an oxide of Zn, Cd, In or tetravalent Sn in r²SCAN is often half the real one."], "values": {"largest_r_pm_per_V": 1.35, "largest_n3r_pm_per_V": 18.3, "largest_n3r_over_the_permittivity_along_the_field_pm_per_V": 1.83, "of_the_largest_r": {"light_polarised": "at θ = 68° from z and φ = 0° from x", "field": "at θ = 32° from z and φ = 0° from x", "electrons_part_pm_per_V": 0.35, "ions_part_pm_per_V": 1.0, "clamped_permittivity_along_the_field": 10.1, "vibrations_that_give_most": [{"frequency_cm-1": 231, "part_pm_per_V": 0.6, "kinetic_energy": "72% on S and 21% on Cd"}, {"frequency_cm-1": 233, "part_pm_per_V": 0.25, "kinetic_energy": "78% on S and 21% on Cd"}, {"frequency_cm-1": 343, "part_pm_per_V": 0.14, "kinetic_energy": "85% on O"}]}, "r_pm_per_V": {"r13": 1.33, "r51": 1.03}, "electrons_parts_pm_per_V": {"r13": 0.32, "r51": 0.32}, "ions_parts_pm_per_V": {"r13": 1.01, "r51": 0.71}, "refractive_indices_for_light_polarised": {"across c": 2.381, "along c": 2.41}}, "structure": {"cell": {"a": 4.093, "c": 27.639}, "sites": [["Cd", "2a", 0, 0, 0], ["Cd", "4e", 0, 0, 0.2165], ["Cd", "4e", 0, 0, 0.3913], ["O", "2c", 0, 0.5, 0.25], ["S", "4f", 0, 0.5, 0.0543], ["S", "4f", 0, 0.5, 0.6627]], "relaxed_in": "r²SCAN", "starting_structure": "a calculated one, made by putting other elements into a structure from the Materials Project or the Crystallography Open Database and relaxing it with the learned potential PET-OMat"}, "ground_state": {"method": "r²SCAN", "program": "dft", "energy_above_hull_meV_per_atom": 48, "magnetic_order": "none"}, "notes_on_the_results": {"notes": ["The electrons' response keeps r²SCAN's own gap, which is about 1.2 eV on its k-mesh, though a mesh can miss the band edges. The cell is clamped, as above its acoustic resonances, so the part that a piezoelectric strain adds is left out.", "The product n³r is largest for about the same light and field as r.", "The ratio of n³r to the clamped permittivity along the field is largest for about the same light and field as n³r. That permittivity is 9.99."]}, "run_times": {"this_property": ["r²SCAN DFPT Raman tensors and χ⁽²⁾ with their ground state (10 atoms, 49 k-points, 392-point k-mesh for the density and further k-points of its own for the field's response): 12 min on 16 vCPUs (AMD EPYC).", "r²SCAN DFPT Γ-point phonons, permittivity and Born charges with their ground state (10 atoms, 128 k-points, further k-points of its own for the field's response): 92 s on 16 vCPUs (AMD EPYC).", "Together these used 3.6 vCPU-hours."]}}